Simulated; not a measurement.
{"formula": "Mn2WAl", "space_group": "P4/mmm", "property": "plasma frequency and Fermi velocity", "method": {"name": "r²SCAN", "program": "The DFT code and BoltzTraP2 26.3.1", "known_error": "In our tests on 28 metals, its plasma frequencies missed the measured ones by 13% in the median and were mostly too high, most of all in the magnets Fe and FeSn, at 1.7 and 2.6 times the measured."}, "notes": ["BoltzTraP2 interpolated the bands from 2992 irreducible k-points. The sums over the Fermi surface are at 300 K, without spin–orbit coupling. The plasma frequency is Drude's, unscreened. All electrons are taken to have one mean free path λ, which isn't calculated. Correlations that make electrons heavier are left out.", "These are the figures of the magnetic order that is given, and can change much with that order.", "The remaining notes are on the crystal's structure and ground state.", "r²SCAN can give a metal moments that are too large, or that the real one lacks, and can choose the wrong order."], "caution": "The crystal's structure or ground state is in some doubt; see the notes after the results.", "structure": {"cell": {"a": 4.201, "c": 3.079}, "sites": [["Mn", "2e", 0, 0.5, 0.5], ["W", "1a", 0, 0, 0], ["Al", "1c", 0.5, 0.5, 0]], "relaxed_in": "r²SCAN", "starting_structure": "a calculated one from the Open Quantum Materials Database"}, "values": {"plasma_frequency_eV": 2.77, "rms_fermi_velocity_1e5_m_per_s": 2.84, "resistivity_times_mean_free_path_1e-16_ohm_m2": 20.3, "lowest_plasma_frequency_eV": 2.75, "highest_plasma_frequency_eV": 2.8, "resistivity_times_mean_free_path_along_best_axis_1e-16_ohm_m2": 19.4, "resistivity_times_mean_free_path_along_worst_axis_1e-16_ohm_m2": 20.7}, "ground_state": {"method": "r²SCAN", "program": "dft", "energy_above_hull_meV_per_atom": 113, "magnetic_order": "antiferromagnetic"}, "notes_on_the_results": {"notes": ["The plasma frequency is 2.75 eV in the ab plane and 2.80 along c, with a root mean square of 2.77. On their own k-mesh, these sums have 0.49 states per eV and atom at the Fermi level.", "The resistivity times λ is 20.7 × 10⁻¹⁶ Ω m² in the ab plane and 19.4 along c, with a harmonic mean of 20.3.", "The remaining notes are on the crystal's structure and ground state.", "Another structure of this formula, one from the Materials Project in space group Fm-3m, lies 19 meV per atom below the crystal."]}, "run_times": {"this_property": ["r²SCAN single point with band energies, 13 runs (8 atoms, 810 k-points, spin-polarised): from 12 s (bands at 75 k-points) to 48 s (bands at 748 k-points) on 16 vCPUs (Intel Xeon), summing to 5.5 min.", "BoltzTraP2, band interpolation and Boltzmann transport, 5 runs (8 atoms, 12 bands): from 4 s (75 irreducible k-points) to 68 s (2,992 irreducible k-points) on 4 vCPUs (AMD EPYC), summing to 92 s.", "Together these used 94 vCPU-minutes."]}}